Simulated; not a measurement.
{"formula": "RbLiZn2O3", "space_group": "P4_2/mnm", "property": "orbital make-up of the electronic states", "method": {"name": "r²SCAN, with Löwdin's projections of the states", "program": "our DFT code", "known_error": "In our tests on 61 crystals, our DFT code and VASP agreed within 0.05 eV on a centre and 1 point on a share nine times in ten, but another choice of orbitals often changes a share by 10 to 60% of itself, and typically moves a centre by 0.1 eV, or by 0.3 for an early metal's d and 0.7 for a metal's p."}, "notes": ["Our DFT code projects the states on free atoms' orbitals, made orthogonal by Löwdin's method, and our own script averages over energy, so counts and shares are approximate.", "A shell's centre is the mean energy of the middle 80% of its filled states, over all its element's atoms, and its marks are the means around their 10% and 90% points. Its count includes its share of the bonds, so a formally empty shell has one too.", "What a shell has below the lowest energy that is counted, as in the 2s bands of N, O and F, is left out, so its count can be short.", "In our tests against measurement (in arXiv:1505.05245 and arXiv:2007.11150), r²SCAN put the d states of Zn and Cd 1.6 to 3.2 eV too high.", "Energies are from the valence-band top, and states are counted down to −12 eV, or −17 for Rb 4p and Zn 3d. A shell may have gaps between its marks, so its centre is a mean and needn't be a level. Weight in a distant band can pull a mark far out, and the centre too.", "The shares of the highest filled and the lowest empty state are means over any states that are degenerate with them. Those within 0.3 eV can differ, since a flatter band nearby can outweigh that state.", "These states are calculated without spin–orbit coupling, which would split Rb 4p.", "The remaining notes are on the crystal's structure and ground state.", "The gap in r²SCAN is typically 20 to 30% too narrow, by our tests."], "caution": "Some of these results are doubtful; see the notes after them.", "structure": {"cell": {"a": 10.308, "c": 3.419}, "sites": [["Rb", "4f", 0.1095, 0.1095, 0], ["Li", "4g", 0.2015, 0.7985, 0], ["Zn", "8i", 0.1718, 0.4271, 0], ["O", "4f", 0.3583, 0.3583, 0], ["O", "8i", 0.1545, 0.6143, 0]], "relaxed_in": "r²SCAN", "starting_structure": "a measured one from the Crystallography Open Database"}, "values": {"filled_shells": {"Rb 4p": {"electrons_per_atom": 5.9, "centre_eV": -10.17, "lower_mark_eV": -10.7, "upper_mark_eV": -9.6}, "Zn 3d": {"electrons_per_atom": 9.9, "centre_eV": -4.66, "lower_mark_eV": -5.5, "upper_mark_eV": -2.4}, "O 2p": {"electrons_per_atom": 5.4, "centre_eV": -2.09, "lower_mark_eV": -5.3, "upper_mark_eV": -0.4}}, "shares_within_0.3_eV_of_the_valence_band_top_percent": {"O 2p": 81, "Zn 3d": 16, "the rest": 3}, "shares_within_0.3_eV_of_the_conduction_band_bottom_percent": {"O 2p": 11, "Zn 3d": 1, "the rest": 88}, "shares_of_the_highest_filled_state_percent": {"O 2p": 81, "Zn 3d": 17, "the rest": 2}, "shares_of_the_lowest_empty_state_percent": {"O 2p": 7, "Zn 3d": 1, "the rest": 92}}, "ground_state": {"method": "r²SCAN", "program": "our DFT code", "energy_above_hull_meV_per_atom": 0, "magnetic_order": "none"}, "notes_on_the_results": {"notes": ["The highest energy at which Rb 4p holds most of the states is −9.46 eV, and the next band begins 3.70 eV above that.", "The rest of the states lies in shells that aren't named, such as most elements' outer s, or in no orbital, as between the atoms. At the conduction-band bottom it is so large that the named shells are a poor description. Most metals' empty p shells aren't projected on, so their neighbours' counts and shares take in part of that weight."]}, "run_times": {"this_property": ["Our DFT code, r²SCAN single point with density of states (28 atoms, 72 k-points, 576-point k-mesh for the density of states): 47 s on 16 vCPUs (AMD EPYC)."]}}